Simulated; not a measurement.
{"material": "amorphous SiO₂/largely crystalline HfO₂ with an oxide layer of Al, at 3.6×10¹⁴ cations/cm²", "family": "thinner and thicker dipole layers between amorphous silica and largely crystalline hafnia", "design": {"dopant": "Al", "codopant": null, "share": 50, "cations": 4}, "added_cations_1e14_per_cm2": {"Al": 3.63}, "method": "Learned potentials made this structure. NEP89 quenched the two films, and PET-MAD relaxed them, and then, with every mass set to 25 u, melted the middle of the stack at 5000 K, held it at 3200 K for 4.5 ps, cooled it to 1400 K in 9 ps and then to 100 K, and relaxed it. r²SCAN at 500 eV (PAW, Γ point, dipole correction) then relaxed it for up to 12 steps, towards 0.12 eV/Å. Atoms tagged 0 stayed where the potentials put them, and those tagged 2 moved as one body. The undoped stacks' and crystalline oxides' values were calculated beforehand in the DFT code, with the same PAW files. A threshold shift is the vacuum step of a blank, which is the same stack with a layer of HfO₂, less this stack's. The blank's layer has as many cations as this one. What HSE06 adds to the blank is taken from a blank with eight. No cell was tested for whether bonds still join the silica to the hafnia.", "check_against_measurements": "At this dose the method failed its check. With La, Al and Y, mean shifts from the blank were 0.165 V off, where predicting no shift gives 0.166, though the three came out in the measured order. From the stack with no layer, which wasn't the check's zero, they were 0.05 V off. The measured values were interpolated or scaled from other doses, and the other elements and quantities are unchecked at this one. Measured with Al alone, in other stacks: +40 mV for each 10¹⁴/cm² (Suarez-Segovia et al., IEEE Electron Device Letters), and +0.12 V for 0.56 nm of its oxide (Zheng et al., IEEE Transactions on Electron Devices, 2022).", "limits": "There is no silicon channel, gate metal or fixed charge, and the layer was put at the interface by hand. The potentials have no explicit long-range electrostatics. PET-MAD's energies favour large dipoles more than r²SCAN's do, so it probably exaggerates differences between layers. The slab's free faces can set its gap. The melt's height is fixed by an assumed volume for each oxide, which the added thickness mostly repeats.", "note": "This is one small glass. Its step scatters from glass to glass by 0.6 to 1.2 V, depending on the layer, so only the mean of many is a prediction. A state's shares are as the DFT code divides it among the atoms, and another division would give other shares.", "zero_of_the_shifts": "The blank only adds HfO₂ to HfO₂, which should shift nothing, yet its vacuum step lies 0.21 ± 0.05 V from that of the stack with no layer, for an unknown cause. So the zero of these shifts is unsure by about that much, and those from the blank were mostly more negative than the measured ones.", "threshold_shift_of_all_cells_V": {"mean": 0.254, "standard_error": 0.081, "cells": 128, "mean_from_the_stack_with_no_layer": 0.468}, "r2SCAN": {"vacuum_step_hafnia_less_silica_eV": -1.441, "slab_gap_eV": 4.305, "highest_filled_state_shares": {"Si": 0.0, "O": 0.95, "Hf": 0.05, "Al": 0.0}, "lowest_empty_state_shares": {"Si": 0.0, "O": 0.4, "Hf": 0.59, "Al": 0.01}, "threshold_shift_V": -0.494, "largest_force_left_eV_per_angstrom": 0.105, "dopants": {"Al": {"effective_coordination_number": 4.11, "oxygen_bond_angstrom": 1.794, "share_of_its_oxygens_on_Si": 0.4, "share_of_its_oxygens_on_Hf": 0.8}}, "Si_O_Si_bridges": 42, "oxygens_on_one_Si": 12, "O_O_bonds": 0}, "structure_from_the_learned_potentials": {"cell_angstrom": [10.5, 10.5, 27.0], "elements": "Si O O O O Si Si O O O Si O Si O O Si Si O Si Si O O O O O O O Si O O Si O O O O O O O Si O Si Si O O Si O Si O O O O Si O O O O Si O O O Si O O Si O O Si O O Si Si Si O Hf Hf O O O O O O O O Hf O Hf O O O O O Hf O Hf O Hf O O O O O Hf Hf O O Hf Hf O O O O O Hf Hf O O O O Hf Hf O O O O Hf Hf O O O O Hf Hf O O Hf Hf O Hf Hf O O O Hf O Al Al O Al O O O O O Al", "tags": "0000010110110111001010101011001011000011011001010110110111100001101001002212221211111122212121211221211122121112221111221221121112222221122122111111111111", "positions_angstrom": [[2.89, 8.423, 5.594], [7.888, 6.806, 5.942], [8.286, 2.009, 6.921], [9.665, 8.575, 5.446], [4.387, 8.602, 5.019], [8.981, 2.787, 11.137], [6.776, 9.222, 8.476], [4.162, 3.71, 9.347], [4.15, 4.906, 13.28], [8.072, 8.752, 7.612], [0.482, 10.497, 12.264], [8.311, 3.742, 10.049], [1.938, 3.24, 6.661], [7.022, 0.056, 9.319], [6.731, 5.399, 15.938], [8.52, 5.31, 9.682], [1.843, 8.073, 8.135], [3.144, 2.26, 6.182], [6.82, 7.452, 10.716], [1.388, 6.0, 6.136], [5.948, 2.235, 10.309], [4.971, 0.527, 5.429], [9.597, 9.867, 12.898], [1.742, 9.541, 5.237], [7.128, 5.991, 10.112], [8.966, 5.626, 8.13], [9.609, 5.821, 10.761], [10.145, 6.112, 12.266], [0.643, 9.047, 7.594], [0.4, 2.81, 6.357], [0.61, 1.406, 9.824], [2.182, 4.626, 5.898], [3.347, 7.556, 11.976], [9.059, 6.841, 13.39], [7.006, 9.18, 5.184], [5.868, 2.868, 5.873], [1.496, 6.551, 7.667], [10.315, 5.756, 5.838], [1.956, 8.132, 11.407], [6.092, 8.19, 9.489], [8.16, 8.385, 6.017], [6.764, 0.918, 10.63], [8.296, 1.271, 11.103], [10.125, 0.452, 5.966], [8.85, 5.644, 6.507], [2.216, 1.68, 9.862], [0.329, 9.528, 6.056], [2.008, 8.194, 9.76], [4.987, 1.571, 7.933], [0.006, 2.685, 10.637], [0.763, 7.225, 11.972], [9.874, 1.693, 6.938], [0.233, 0.092, 10.652], [6.148, 0.479, 12.034], [2.157, 7.042, 5.159], [5.862, 7.413, 12.006], [4.621, 8.008, 12.836], [2.501, 3.914, 11.269], [8.12, 8.26, 11.194], [5.635, 9.435, 7.349], [4.702, 1.822, 6.34], [6.578, 3.609, 8.235], [3.113, 8.473, 7.211], [3.181, 3.679, 12.803], [8.904, 0.383, 17.582], [1.97, 3.516, 8.246], [2.66, 3.268, 9.752], [10.328, 1.296, 8.423], [8.047, 4.34, 6.043], [5.393, 2.796, 8.935], [7.188, 3.207, 6.765], [5.518, 9.542, 5.735], [3.596, 2.02, 20.154], [0.096, 0.55, 21.547], [4.913, 5.507, 15.057], [7.092, 2.019, 20.158], [5.341, 4.507, 21.923], [5.347, 6.948, 21.974], [5.469, 8.258, 18.393], [5.348, 9.756, 21.92], [4.542, 9.577, 13.282], [3.145, 1.844, 17.206], [9.115, 8.512, 18.339], [3.645, 7.656, 17.737], [9.043, 1.47, 14.77], [5.259, 2.024, 16.494], [0.093, 4.547, 19.966], [0.09, 7.271, 20.161], [0.101, 9.798, 19.962], [0.608, 2.469, 15.965], [1.849, 9.754, 21.918], [8.783, 6.029, 15.574], [3.593, 4.548, 19.968], [7.176, 4.306, 17.791], [0.094, 2.022, 20.16], [0.252, 6.185, 18.008], [3.804, 6.133, 16.56], [3.594, 7.268, 20.164], [8.842, 4.507, 21.922], [10.49, 6.797, 16.167], [7.098, 7.267, 20.155], [5.604, 9.464, 15.212], [10.496, 3.051, 13.962], [1.466, 4.693, 17.539], [1.848, 1.695, 21.97], [3.597, 0.549, 21.545], [7.885, 0.792, 13.362], [8.84, 6.951, 21.981], [7.342, 9.357, 13.854], [7.004, 8.34, 16.18], [1.722, 7.689, 18.36], [3.6, 9.793, 19.963], [7.094, 5.801, 21.55], [8.842, 3.137, 20.449], [5.486, 3.223, 18.243], [5.985, 0.151, 16.959], [4.34, 3.636, 15.661], [8.743, 2.958, 12.721], [7.093, 0.552, 21.549], [8.844, 8.387, 20.446], [3.708, 9.136, 16.46], [1.842, 4.503, 21.922], [8.848, 9.76, 21.914], [8.706, 5.782, 17.646], [9.155, 2.15, 16.646], [1.844, 8.384, 20.446], [2.09, 3.554, 14.112], [1.193, 10.276, 17.157], [3.91, 0.725, 15.138], [5.342, 1.7, 21.976], [5.343, 3.139, 20.448], [5.347, 8.385, 20.447], [1.838, 6.946, 21.976], [7.095, 9.797, 19.965], [0.089, 5.799, 21.552], [7.238, 9.346, 17.836], [6.164, 1.069, 14.477], [1.845, 3.137, 20.446], [3.591, 5.799, 21.554], [3.955, 2.274, 12.692], [8.842, 1.7, 21.976], [7.095, 4.545, 19.967], [2.327, 3.444, 16.272], [9.314, 4.195, 15.351], [2.748, 0.195, 16.492], [4.679, 0.889, 13.37], [4.927, 7.475, 14.364], [10.313, 9.878, 18.089], [8.804, 3.237, 18.34], [0.144, 4.805, 12.981], [1.771, 9.516, 12.254], [7.192, 2.755, 16.427], [0.707, 1.388, 13.004], [8.502, 8.465, 12.87]]}, "structure_after_r2SCAN": {"cell_angstrom": [10.5, 10.5, 27.0], "elements": "Si O O O O Si Si O O O Si O Si O O Si Si O Si Si O O O O O O O Si O O Si O O O O O O O Si O Si Si O O Si O Si O O O O Si O O O O Si O O O Si O O Si O O Si O O Si Si Si O Hf Hf O O O O O O O O Hf O Hf O O O O O Hf O Hf O Hf O O O O O Hf Hf O O Hf Hf O O O O O Hf Hf O O O O Hf Hf O O O O Hf Hf O O O O Hf Hf O O Hf Hf O Hf Hf O O O Hf O Al Al O Al O O O O O Al", "tags": "0000010110110111001010101011001011000011011001010110110111100001101001002212221211111122212121211221211122121112221111221221121112222221122122111111111111", "positions_angstrom": [[2.89, 8.423, 5.594], [7.888, 6.806, 5.942], [8.286, 2.009, 6.921], [9.665, 8.575, 5.446], [4.387, 8.602, 5.019], [9.116, 2.668, 11.083], [6.776, 9.222, 8.476], [4.196, 3.69, 9.304], [4.494, 4.506, 13.129], [8.072, 8.752, 7.612], [0.709, 10.298, 12.133], [8.434, 3.594, 9.971], [1.938, 3.24, 6.661], [7.048, 0.091, 9.228], [7.095, 4.908, 15.801], [8.604, 5.179, 9.649], [1.843, 8.073, 8.135], [3.144, 2.26, 6.182], [6.954, 7.314, 10.629], [1.388, 6.0, 6.136], [5.997, 2.202, 10.323], [4.971, 0.527, 5.429], [9.828, 9.643, 12.735], [1.742, 9.541, 5.237], [7.199, 5.851, 10.018], [8.966, 5.626, 8.13], [9.719, 5.617, 10.729], [10.348, 5.883, 12.196], [0.643, 9.047, 7.594], [0.4, 2.81, 6.357], [0.719, 1.291, 9.754], [2.182, 4.626, 5.898], [3.502, 7.268, 11.91], [9.266, 6.598, 13.299], [7.006, 9.18, 5.184], [5.868, 2.868, 5.873], [1.496, 6.551, 7.667], [10.315, 5.756, 5.838], [2.137, 7.927, 11.359], [6.168, 8.172, 9.515], [8.16, 8.385, 6.017], [6.829, 0.877, 10.582], [8.388, 1.168, 11.03], [10.125, 0.452, 5.966], [8.85, 5.644, 6.507], [2.322, 1.565, 9.694], [0.329, 9.528, 6.056], [2.12, 8.105, 9.733], [4.987, 1.571, 7.933], [0.149, 2.547, 10.626], [0.917, 7.038, 11.884], [9.874, 1.693, 6.938], [0.424, -0.072, 10.53], [6.278, 0.27, 11.937], [2.157, 7.042, 5.159], [6.045, 7.116, 11.926], [4.802, 7.64, 12.774], [2.638, 3.66, 11.265], [8.288, 8.07, 11.082], [5.635, 9.435, 7.349], [4.702, 1.822, 6.34], [6.578, 3.609, 8.235], [3.113, 8.473, 7.211], [3.429, 3.343, 12.713], [9.351, -0.231, 17.405], [1.97, 3.516, 8.246], [2.72, 3.165, 9.694], [10.328, 1.296, 8.423], [8.047, 4.34, 6.043], [5.431, 2.768, 8.945], [7.188, 3.207, 6.765], [5.518, 9.542, 5.735], [4.108, 1.364, 19.95], [0.608, -0.106, 21.343], [5.297, 5.037, 14.91], [7.604, 1.363, 19.954], [5.853, 3.851, 21.719], [5.859, 6.292, 21.77], [5.982, 7.66, 18.174], [5.86, 9.1, 21.716], [4.816, 9.206, 13.212], [3.524, 1.387, 17.115], [9.604, 7.9, 18.132], [4.101, 7.175, 17.571], [9.358, 1.146, 14.57], [5.669, 1.549, 16.346], [0.605, 3.892, 19.762], [0.602, 6.615, 19.957], [0.613, 9.143, 19.758], [0.968, 2.029, 15.794], [2.36, 9.098, 21.713], [9.082, 5.696, 15.458], [4.105, 3.892, 19.764], [7.67, 3.754, 17.601], [0.606, 1.366, 19.956], [0.648, 5.737, 17.782], [4.202, 5.659, 16.403], [4.106, 6.613, 19.96], [9.354, 3.851, 21.718], [10.831, 6.42, 15.99], [7.61, 6.611, 19.951], [5.979, 9.013, 15.056], [10.761, 2.824, 13.854], [1.871, 4.276, 17.297], [2.36, 1.039, 21.766], [4.109, -0.107, 21.341], [8.117, 0.562, 13.217], [9.352, 6.296, 21.777], [7.606, 9.104, 13.7], [7.482, 7.802, 15.916], [2.174, 7.212, 18.156], [4.112, 9.138, 19.759], [7.606, 5.145, 21.346], [9.354, 2.481, 20.245], [5.965, 2.675, 18.081], [6.458, -0.378, 16.766], [4.737, 3.162, 15.509], [8.928, 2.807, 12.673], [7.605, -0.104, 21.345], [9.356, 7.731, 20.242], [4.134, 8.704, 16.361], [2.354, 3.848, 21.718], [9.36, 9.104, 21.71], [9.104, 5.304, 17.517], [9.598, 1.543, 16.506], [2.355, 7.729, 20.242], [2.369, 3.303, 14.028], [1.586, 9.82, 16.966], [4.229, 0.315, 15.033], [5.854, 1.044, 21.772], [5.855, 2.483, 20.244], [5.859, 7.729, 20.243], [2.35, 6.29, 21.772], [7.606, 9.141, 19.761], [0.601, 5.144, 21.348], [7.708, 8.765, 17.613], [6.436, 0.782, 14.352], [2.357, 2.481, 20.242], [4.103, 5.143, 21.349], [4.107, 1.893, 12.61], [9.354, 1.044, 21.772], [7.607, 3.889, 19.763], [2.709, 2.965, 16.113], [9.64, 3.853, 15.26], [3.154, -0.255, 16.385], [4.916, 0.538, 13.283], [5.19, 7.058, 14.267], [10.78, 9.273, 17.913], [9.312, 2.683, 18.141], [0.402, 4.593, 12.895], [1.996, 9.32, 12.179], [7.639, 2.205, 16.287], [0.95, 1.188, 12.846], [8.769, 8.222, 12.732]]}, "run_times": ["melt and quench of 2 cells with the learned potential PET-MAD, 64 runs (154 atoms): 1,910 to 7,190 s each on 4 vCPUs (AMD EPYC, Intel Xeon).", "r²SCAN relaxation, 128 runs (154 atoms): 103 to 840 s each on 16 vCPUs (AMD EPYC, Intel Xeon).", "HSE06 single point, 4 runs (154 atoms): 361 to 595 s each on 16 vCPUs (AMD EPYC)."]}